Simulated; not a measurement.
{"formula": "Y6Si2Te3S", "space_group": "C2/m", "property": "orbital make-up of the electronic states", "method": {"name": "r²SCAN+rVV10, with Löwdin's projections of the states", "program": "our DFT code", "known_error": "In our tests on 61 crystals, our DFT code and VASP agreed within 0.05 eV on a centre and 1 point on a share nine times in ten, but another choice of orbitals often changes a share by 10 to 60% of itself, and typically moves a centre by 0.1 eV, or by 0.3 for an early metal's d and 0.7 for a metal's p."}, "notes": ["Our DFT code projects the states on free atoms' orbitals, made orthogonal by Löwdin's method, and our own script averages over energy, so counts and shares are approximate.", "A shell's centre is the mean energy of the middle 80% of its filled states, over all its element's atoms, and its marks are the means around their 10% and 90% points. Its count includes its share of the bonds, so a formally empty shell has one too.", "Energies are from the Fermi level, and states are counted down to −17 eV. A shell may have gaps between its marks, so its centre is a mean and needn't be a level. Weight in a distant band can pull a mark far out, and the centre too.", "Densities of states are of both spins, and are converged to about 5%, except beside narrow peaks and in dips. Those at the Fermi level are averaged over about 0.1 eV, so beside a steep edge they take in its tail.", "The rest of the states lies in shells that aren't named, such as most elements' outer s, or in no orbital, as between the atoms. Most metals' empty p shells aren't projected on, so their neighbours' counts and shares take in part of that weight.", "The d shell of Y is wide enough to take in part of the neighbours' states, so its weight in the filled states and at the Fermi level can be too high.", "These states are calculated without spin–orbit coupling, which would split Te 5p."], "values": {"filled_shells": {"Y 4d": {"electrons_per_atom": 2.1, "centre_eV": -3.09, "lower_mark_eV": null, "upper_mark_eV": -0.6}, "Si 3p": {"electrons_per_atom": 3.3, "centre_eV": -1.89, "lower_mark_eV": -3.3, "upper_mark_eV": -1.3}, "Te 5s": {"electrons_per_atom": 1.6, "centre_eV": -12.31, "lower_mark_eV": -12.7, "upper_mark_eV": -11.8}, "Te 5p": {"electrons_per_atom": 4.6, "centre_eV": -3.94, "lower_mark_eV": -5.2, "upper_mark_eV": -2.5}, "S 3p": {"electrons_per_atom": 4.7, "centre_eV": -5.18, "lower_mark_eV": -5.8, "upper_mark_eV": -4.0}}, "states_at_the_fermi_level_per_eV_per_atom": 0.33, "mean_states_per_eV_per_atom_in_ranges_from_the_fermi_level": {"−1.5 to 0 eV": 0.27, "−0.3 to 0 eV": 0.29, "0 to 0.3 eV": 0.33, "0 to 1.5 eV": 0.47}, "shares_at_the_fermi_level_percent": {"Y 4d": 82, "Te 5p": 6, "Si 3p": 5, "S 3p": 1, "the rest": 6}, "states_at_the_fermi_level_per_eV_per_atom_of_its_element": {"Y 4d": 0.54, "Si 3p": 0.1, "Te 5s": 0.002, "Te 5p": 0.078, "S 3p": 0.043}}, "structure": {"cell": {"a": 18.492, "b": 4.166, "c": 8.509, "beta": 105.14}, "sites": [["Y", "4i", 0.1609, 0, 0.6031], ["Y", "4i", 0.1734, 0, 0.0652], ["Y", "4i", 0.4903, 0, 0.2663], ["Si", "4i", 0.3343, 0, 0.1697], ["Te", "2a", 0, 0, 0], ["Te", "4i", 0.3355, 0, 0.6658], ["S", "2c", 0, 0, 0.5]], "relaxed_in": "r²SCAN+rVV10", "starting_structure": "a calculated one from the Alexandria database"}, "ground_state": {"method": "r²SCAN+rVV10", "program": "our DFT code", "energy_above_hull_meV_per_atom": 19, "magnetic_order": "none"}, "notes_on_the_results": {"notes": ["Part of Y 4d lies far down, among the s bands, which pull its lower mark down to −8.2 eV, so that isn't given as a value.", "Within 1.5 eV of the Fermi level the density of states, per eV and atom and averaged over about 0.1 eV, is highest (0.95) at the lower end of that range. Within 1.5 eV of the Fermi level it is lowest (0.088) at −0.80 eV."]}, "run_times": {"this_property": ["Our DFT code, r²SCAN+rVV10 single point with density of states (12 atoms, 405 k-points, 2,048-point k-mesh for the density of states): 84 s on 16 vCPUs (AMD EPYC)."]}}